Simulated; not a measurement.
{"formula": "CaVTeO6", "space_group": "P-31c", "property": "magnetic ordering temperature, exchange couplings and magnons", "method": {"name": "r²SCAN fit to collinear orders' energies, with a classical Monte Carlo", "program": "The DFT code and UppASD 6.0.2", "known_error": "On insulators in our tests, it came within a quarter of the measured ordering temperature for 8 of 17, and was mostly too high."}, "notes": ["These values belong to the calculated collinear order, which may well not be the real one, and another order would have others.", "The couplings are from the energies of collinear orders, with the relaxed crystal held. 10 runs were made, in cells of up to 36 atoms. The k-meshes have 48 to 108 points. The order's distortion, which is averaged out of the structure, is left out of these runs too. It lowers the calculated order, so the model can understate that order's stability and its ordering temperature.", "The model leaves out anisotropy, which can hold a collinear order against a small gain.", "The Curie–Weiss temperature is much rougher than an ordering temperature, and can have the wrong sign where couplings compete.", "A coupling's neighbours are the number of such pairs that an atom of its first site has, on average.", "With the same couplings, quantum spins S would have mean-field and Curie–Weiss temperatures (S + 1)/S times as large as these classical ones.", "The values leave out spin–orbit coupling.", "The remaining notes are on the crystal's structure and ground state.", "r²SCAN can choose the wrong magnetic order, or give one to a crystal that really has none."], "caution": "Some of these results are doubtful; see the notes after them.", "structure": {"cell": {"a": 5.126, "c": 10.03}, "sites": [["Ca", "2b", 0, 0, 0], ["V", "2c", "1/3", "2/3", 0.25], ["Te", "2d", "2/3", "1/3", 0.25], ["O", "12i", 0.0008, 0.3758, 0.6437]], "relaxed_in": "r²SCAN", "starting_structure": "a calculated one from the Alexandria database"}, "values": {"neel_temperature_K": null, "mean_field_temperature_K": null, "curie_weiss_temperature_K": -21, "model_keeps_the_order": false, "magnon_bandwidth_meV": null, "mean_spins_with_what_they_induce_μB": {"V": 1.0}, "chief_couplings": [{"pair": "V–V", "distance_Å": 5.13, "neighbours": 6, "spins": "67% opposed", "J_meV": -1.02}, {"pair": "V–V", "distance_Å": 5.82, "neighbours": 6, "spins": "33% opposed", "J_meV": 0.1}, {"pair": "V–V", "distance_Å": 7.76, "neighbours": 6, "spins": "opposed", "J_meV": 0.0}]}, "ground_state": {"method": "r²SCAN", "program": "dft", "energy_above_hull_meV_per_atom": 38, "magnetic_order": "antiferromagnetic"}, "notes_on_the_results": {"notes": ["They are fitted to E = −Σ J e·e over pairs of unit vectors, so a positive J favours parallel spins. There are 3 couplings, out to 7.8 Å, which take in those of longer bonds. The fit misses the energies by 0.00 meV per spin, where those energies span 4.5 meV per spin.", "All of one atom's couplings add up to: V +2.23 meV. In such a sum each counts as positive where it favours this order. In the model, parallel spins lie 3.9 meV per spin above this order, with the structure held.", "Cooled in UppASD, the model ends in a spiral or canted state, 0.42 meV per spin below this order. That gain is 27.5% of the cooled state's energy. In that state the V–V pairs at 5.13 Å that are parallel in this order have a mean cosine of −0.50, and the V–V pairs at 5.13 Å that are opposed in this order have a mean cosine of −0.50.", "In a classical Monte Carlo (UppASD) the cooled state orders at 1.9 K, against 12 K in mean field. Since that state isn't the collinear order that was calculated, neither of its temperatures is given as a value. In two directions or three the order has next to no stiffness against a slow twist, since its couplings are weak there, or cancel. The Monte Carlo's figure then rests on what little holds the order together, and on the shape of the sample that was simulated, so it isn't given as a value. Whether and where the real crystal orders would also depend on quantum fluctuations and on the anisotropy, which is left out.", "The remaining notes are on the crystal's structure and ground state.", "In its magnetic order, a distortion strains the crystal by up to 1.7% and shifts atoms by up to 0.05 Å, which is averaged out in the structure that is given.", "Without a U, the gap in r²SCAN of a compound with moments on an open d shell can be several times too narrow."]}, "run_times": {"this_property": ["r²SCAN single point, 8 runs (36 atoms, spin-polarised): from 10 s (48 k-points) to 65 s (54 k-points) on 16 vCPUs (AMD EPYC), summing to 3.2 min.", "r²SCAN single point, 2 runs (18 atoms, 108 k-points, spin-polarised): 26 to 58 s each on 4 vCPUs.", "UppASD, classical Heisenberg Monte Carlo temperature scan with the model's ground state (4 spins and 36 couplings per cell, supercells of some thousands of spins): 53 s on 16 vCPUs (AMD EPYC).", "Together these used 71 vCPU-minutes."]}}